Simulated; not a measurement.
{"formula": "K2PbGeBr6", "space_group": "R3", "property": "Bader charges", "method": {"name": "r²SCAN+rVV10, with Bader's analysis of the density", "program": "our DFT code", "known_error": "In our tests on over 100 crystals, our DFT code's and VASP's mean charges of an element differed by 0.01 e in the median, and by about 0.3 e at most, in perchlorates, where our DFT code's match a calculation with all the electrons."}, "notes": ["A Bader charge is not an oxidation state: in a salt it's usually smaller, and in an alloy it also counts how the atoms share the space.", "Our own script averages the atoms' charges, and gives any maximum of the density on a bond between two like atoms of a non-metal or metalloid to those atoms.", "The values leave out spin–orbit coupling.", "The remaining notes are on the crystal's structure and ground state.", "Without spin–orbit coupling, the gap in r²SCAN+rVV10 of a halide of Tl or Pb is typically about 10% too narrow.", "With spin–orbit coupling a gap in r²SCAN+rVV10 is usually too narrow, so it needn't be nearer the real one than the gap without."], "values": {"mean_charges_e": {"K": 0.86, "Pb": 1.19, "Ge": 1.03, "Br": -0.66}, "mean_basin_volumes_Å3": {"K": 22.9, "Pb": 24.9, "Ge": 17.5, "Br": 41.6}}, "structure": {"cell": {"a": 7.859, "c": 19.363}, "sites": [["K", "3a", 0, 0, 0], ["K", "3a", 0, 0, 0.4979], ["Pb", "3a", 0, 0, 0.2185], ["Ge", "3a", 0, 0, 0.7166], ["Br", "9b", 0.0035, 0.4055, 0.4594], ["Br", "9b", 0.0811, 0.7227, 0.2974]], "relaxed_in": "r²SCAN+rVV10", "starting_structure": "a calculated one from the Alexandria database"}, "ground_state": {"method": "r²SCAN+rVV10", "program": "our DFT code", "energy_above_hull_meV_per_atom": 51, "magnetic_order": "none"}, "notes_on_the_results": {"notes": ["The basins leave out 2% of the cell, where the density is under 0.001 electrons per bohr³."]}, "run_times": {"this_property": ["Our DFT code, r²SCAN+rVV10 single point with Bader charges (10 atoms, 5×5×5 k-mesh): 60 s on 4 vCPUs (Intel Xeon)."]}}